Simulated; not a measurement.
{"formula": "Ra2BiScO6", "space_group": "Fm-3m", "property": "relaxed structure and formation energy", "method": {"name": "r²SCAN", "program": "dft", "known_error": "On oxides and halides in our tests, it missed measured formation enthalpies by 0.07 eV per atom and volumes by 1% on average."}, "notes": ["A learned potential took the relaxation's first steps, and DFT finished it. No distortion of lower symmetry was looked for, except any that an order of spins or orbitals brings, so the crystal may be unstable against one.", "The values with spin–orbit coupling rest on a further run, with no atom moved. All the others leave it out. In our tests on four compounds of Pb, formation energies lay 0.12 eV per atom below measured enthalpies on average without the coupling, and 0.03 below with it.", "The hull is built from a list of measured and predicted phases of these elements, in the same method. Most of those were relaxed by a learned potential and then loosely by DFT, which in a few left the potential's cell as it was.", "In our tests the cohesive energies of 22 transition metals missed by 0.4 eV per atom on average, and a compound carries its elements' errors in proportion.", "Without spin–orbit coupling, which lowers free atoms of Tl, Pb, Bi and Po, the cohesive energy is too high.", "Our list of phases has no other structure of this formula, so none was compared.", "Nearly all the compounds of Ra from which the hull is built are copies of like elements' compounds, so a missing competing phase is likelier than usual.", "Radium has no stable isotope, so this crystal is radioactive.", "The gap in r²SCAN is typically 20 to 30% too narrow, by our tests."], "values": {"formation_energy_eV_per_atom": -2.6, "energy_above_hull_meV_per_atom": 0, "cohesive_energy_eV_per_atom": 5.23, "band_gap_eV": 2.15, "gap_is_direct": false, "least_direct_gap_eV": 2.16, "density_g_per_cm3": 8.74, "volume_Å3_per_atom": 15.24, "magnetic_order": "none", "formation_energy_with_spin_orbit_eV_per_atom": -2.551, "band_gap_with_spin_orbit_eV": 2.18, "least_direct_gap_with_spin_orbit_eV": 2.19, "dimensions_of_bonding": 3, "is_polar": false, "nearest_neighbours_Å": {"Bi–O": 2.12, "Sc–O": 2.12, "Ra–O": 3.0}, "neighbours": {"Ra": "12 O at 3.00 Å [RaO₁₂ cuboctahedron]", "Bi": "6 O at 2.12 Å [BiO₆ octahedron]", "Sc": "6 O at 2.12 Å [ScO₆ octahedron]", "O": "1 Bi at 2.12 Å, 1 Sc at 2.12 Å (Bi–O–Sc 180°) and 4 Ra at 3.00 Å"}, "shortest_distances_of_other_pairs_Å": {"Ra–Bi": 3.67, "Ra–Sc": 3.67}, "lowest_mixture_of_other_formulas": [{"formula": "RaBiO3", "space_group": "R-3", "share_of_atoms": 0.5, "formation_energy_eV_per_atom": -1.94, "structure_is_by_analogy": true}, {"formula": "Ra3Sc4O9", "space_group": "R-3m", "share_of_atoms": 0.267, "formation_energy_eV_per_atom": -3.443, "structure_is_by_analogy": true}, {"formula": "RaO2", "space_group": "I4/mmm", "share_of_atoms": 0.15, "formation_energy_eV_per_atom": -1.966, "structure_is_by_analogy": true}, {"formula": "Sc2O3", "space_group": "Ia-3", "share_of_atoms": 0.083, "formation_energy_eV_per_atom": -3.857, "structure_is_from": "the Materials Project"}], "energy_above_that_mixture_meV_per_atom": -95}, "structure": {"cell": {"a": 8.48}, "sites": [["Ra", "8c", 0.25, 0.25, 0.25], ["Bi", "4a", 0, 0, 0], ["Sc", "4b", 0.5, 0.5, 0.5], ["O", "24e", 0.2496, 0, 0]], "relaxed_in": "r²SCAN", "before_relaxation": {"source": "a guess, made by putting other elements into another crystal's structure, with its cell estimated from like compounds, by learned potentials and a fit to DFT's volumes", "space_group": "Fm-3m", "cell": {"a": 8.541}, "sites": [["Ra", "8c", 0.25, 0.25, 0.25], ["Bi", "4a", 0, 0, 0], ["Sc", "4b", 0.5, 0.5, 0.5], ["O", "24e", 0.2513, 0, 0]]}}, "notes_on_the_results": {"notes": ["Through its 12 O, Ra shares faces with 6 Ra, 4 Bi and 4 Sc, and corners with 12 Ra. Through its 6 O, Bi shares faces with 8 Ra, and corners with 6 Sc. Through its 6 O, Sc shares faces with 8 Ra, and corners with 6 Bi.", "The formation energy is relative to bcc Ra, rhombohedral Bi, hcp Sc (ferromagnetic in r²SCAN, unlike the real metal; the moments lower that metal by about 40 meV per Sc atom) and O₂ molecules.", "The relaxed crystal is itself among the listed phases, one built by analogy with a form of Ba₂BiScO₆.", "No moments survive from a start with parallel spins.", "The band gap is indirect, from Γ to X. The least direct gap lies at Γ."]}, "run_times": {"relaxation_and_ground_state": ["The learned potential PET-MAD, first guess at the structure, which DFT may not use (10 atoms): 8 s on 4 vCPUs (AMD EPYC).", "r²SCAN single point, 3 runs (10 atoms): from 5 s (4×4×4 k-mesh) to 17 s (4×4×4 k-mesh, spin-polarised) on 4 vCPUs (Intel Xeon), summing to 30 s.", "r²SCAN relaxation (10 atoms, 4×4×4 k-mesh, 5 steps): 17 s on 4 vCPUs (Intel Xeon).", "r²SCAN single point with band energies, 2 runs (10 atoms, 4×4×4 k-mesh): 6 s (bands at 12 k-points) and 9 s (bands at 32 k-points) on 4 vCPUs (Intel Xeon).", "r²SCAN+SOC single point with band energies (10 atoms, 4×4×4 k-mesh, bands at 8 k-points): 41 s on 4 vCPUs (Intel Xeon).", "Together these used 7.4 vCPU-minutes."]}}